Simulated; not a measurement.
{"formula": "Rb3MnH6", "space_group": "Fm-3m", "property": "relaxed structure and formation energy", "method": {"name": "r²SCAN", "program": "dft", "known_error": "On compounds other than oxides and halides in our tests, it missed measured formation enthalpies by 0.06 eV per atom and volumes by 1.6% on average. Its competing phases and elements may have used any of our builds. Put on one zero, their energies agreed within 0.13 meV per atom in nine of ten, but about one magnetic run in fifty ended in another state."}, "notes": ["A learned potential took the relaxation's first steps, and DFT finished it. No distortion of lower symmetry was looked for, except any that an order of spins or orbitals brings, so the crystal may be unstable against one.", "The hull is built from a list of measured and predicted phases of these elements, in the same method. Most of those were relaxed by a learned potential and then loosely by DFT, which in a few left the potential's cell as it was.", "In our tests the cohesive energies of 22 transition metals missed by 0.4 eV per atom on average, and a compound carries its elements' errors in proportion.", "The formation energy leaves out zero-point energy, which matters with so much hydrogen.", "A label such as Rb1 counts that element's sites, in the structure's order.", "The formation energy is relative to bcc Rb, antiferromagnetic δ-Mn (lower in r²SCAN than its usual form) and H₂ molecules.", "Our list of phases has no other structure of this formula, so none was compared.", "r²SCAN can choose the wrong magnetic order, or give one to a crystal that really has none."], "caution": "Some of these results are doubtful; see the notes after them.", "structure": {"cell": {"a": 8.696}, "sites": [["Rb", "4a", 0, 0, 0], ["Rb", "8c", 0.25, 0.25, 0.25], ["Mn", "4b", 0.5, 0.5, 0.5], ["H", "24e", 0.3083, 0, 0]], "relaxed_in": "r²SCAN", "before_relaxation": {"source": "a calculated one from the Alexandria database", "space_group": "Fm-3m", "cell": {"a": 8.709}, "sites": [["Rb", "4a", 0, 0, 0], ["Rb", "8c", 0.25, 0.25, 0.25], ["Mn", "4b", 0.5, 0.5, 0.5], ["H", "24e", 0.3079, 0, 0]]}}, "values": {"formation_energy_eV_per_atom": -0.208, "energy_above_hull_meV_per_atom": 19, "cohesive_energy_eV_per_atom": 2.16, "band_gap_eV": 0.41, "gap_is_direct": true, "least_direct_gap_eV": 0.41, "density_g_per_cm3": 3.21, "volume_Å3_per_atom": 16.44, "magnetic_order": "ferromagnetic", "kind_of_order_is_decided_in_this_method": false, "net_moment_μB_per_formula_unit": 2.0, "dimensions_of_bonding": 3, "is_polar": false, "nearest_neighbours_Å": {"Mn–H": 1.67, "Rb–H": 2.68}, "neighbours": {"Rb1": "6 H at 2.68 Å [RbH₆ octahedron]", "Rb2": "12 H at 3.12 Å [distorted RbH₁₂ cuboctahedron]", "Mn": "6 H at 1.67 Å [MnH₆ octahedron]", "H": "1 Mn at 1.67 Å and 5 Rb (1 at 2.68 and 4 at 3.12 Å)"}, "shortest_distances_of_other_pairs_Å": {"Rb–Rb": 3.77, "Rb–Mn": 3.77}, "lowest_mixture_of_other_formulas": [{"formula": "Rb2MnH6", "space_group": "Fm-3m", "share_of_atoms": 0.45, "formation_energy_eV_per_atom": -0.212, "structure_is_from": "Alexandria"}, {"formula": "Rb3MnH5", "space_group": "I4/mcm", "share_of_atoms": 0.45, "formation_energy_eV_per_atom": -0.236, "structure_is_from": "the Materials Project"}, {"formula": "RbH", "space_group": "Fm-3m", "share_of_atoms": 0.1, "formation_energy_eV_per_atom": -0.257, "structure_is_from": "the Materials Project"}], "energy_above_that_mixture_meV_per_atom": 19}, "notes_on_the_results": {"notes": ["The relaxed crystal is itself among the listed phases, one from Alexandria.", "The magnetic order is undecided, since the lowest states are too close to rank with confidence.", "The gap depends on the order: in r²SCAN and on the same k-points, another state, with opposed spins and no net moment, has a gap that is 0.29 eV wider.", "In its magnetic order, a distortion strains the crystal by up to 0.5%, which is averaged out in the structure that is given.", "The band gap is direct, at X. Both edges of the gap belong to the minority spin.", "Without a U, the gap in r²SCAN of a compound with moments on an open d shell can be several times too narrow.", "The search for the ground state has two passes, and its times and messages cover both. That descent is used where it ends clearly lower. The competing phases had no such descent, so a magnetic one may have a lower state too, which would raise the crystal against it.", "The filling of the orbitals can lower the symmetry, and so split sites and k-points that would be equivalent. The space group, polarity and names of k-points here are those of the structure with any slight distortion averaged out. To within 0.01 Å, the relaxed atoms themselves have the space group Immm."]}, "run_times": {"relaxation_and_ground_state": ["The learned potential PET-OMat, first guess at the structure, which DFT may not use (10 atoms): 13 s on 4 vCPUs (AMD EPYC).", "r²SCAN single point, 5 runs (10 atoms, spin-polarised): from 10 s (4×4×4 k-mesh) to 27 s (8×8×8 k-mesh) on 4 vCPUs (Intel Xeon), summing to 91 s.", "r²SCAN single point, 5 runs (20 atoms, spin-polarised): from 11 s to 1.8 min (both of those: 256 k-points, light settings) on 16 vCPUs, summing to 3.4 min.", "r²SCAN relaxation, 3 runs (spin-polarised): from 22 s (10 atoms, 6×6×6 k-mesh, 3 steps) to 98 s (20 atoms, 108 k-points, 6 steps) on 16 vCPUs, summing to 3.2 min.", "r²SCAN relaxation (10 atoms, 5×5×5 k-mesh, spin-polarised, 3 steps): 16 s on 4 vCPUs (Intel Xeon).", "r²SCAN single point, 3 runs (10 atoms): from 5 s (7×7×7 k-mesh, light settings) to 11 s (8×8×8 k-mesh, spin-polarised) on 4 vCPUs (Intel Xeon), summing to 23 s.", "r²SCAN single point, 2 runs (20 atoms, 108 k-points, spin-polarised, light settings): 9 to 19 s each on 16 vCPUs (Intel Xeon).", "r²SCAN relaxation (10 atoms, 6×6×6 k-mesh, spin-polarised, 6 steps): 5 s on 16 vCPUs (AMD EPYC).", "r²SCAN search for the lowest filling of the orbitals (10 atoms, 4×4×4 k-mesh, spin-polarised): 15 s on 4 vCPUs (Intel Xeon).", "r²SCAN relaxation, 3 runs (10 atoms, spin-polarised): from 15 s (6×6×6 k-mesh, 2 steps) to 55 s (5×5×5 k-mesh, 6 steps) on 4 vCPUs (Intel Xeon), summing to 87 s.", "r²SCAN relaxation (20 atoms, 108 k-points, spin-polarised, 2 steps): 23 s on 16 vCPUs (Intel Xeon).", "r²SCAN single point, 12 runs: from 8 s (10 atoms, 5×5×5 k-mesh, light settings) to 60 s (20 atoms, 108 k-points, spin-polarised, light settings) on 4 vCPUs (Intel Xeon), summing to 4.7 min.", "r²SCAN single point with band energies, 3 runs (10 atoms, 6×6×6 k-mesh, spin-polarised): from 17 s (bands at 21 k-points) to 36 s (bands at 153 k-points) on 4 vCPUs (Intel Xeon), summing to 71 s.", "Together these used 2.7 vCPU-hours."]}}